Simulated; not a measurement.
{"fragment": "Al(N(CH3)2)F2", "formula": "AlC2H6NF2", "face": "Ni₂Al₃(10-11)", "about": "Part of a network of reactions for the thermal atomic layer deposition of Ni2Al3 on itself. The slab was cut from the crystal at rev-vdW-DF2's lattice (a = 4.023, c = 4.895 Å), and is 8.5 Å thick, with its lowest 56% of atoms held and Al outermost. In rev-vdW-DF2 it had the lowest surface energy of 27 endings of 9 low-index faces that aren't polar, each in its smallest cell, at chemical potentials midway between those of the film's equilibria with its two neighbouring solids. In rev-vdW-DF2's tests of this slab with Cl, CO and an adatom, a finer k-mesh than the energies' moved an energy of adsorption by up to 0.01 eV (0.9%), a wider cell (where the site was the same) by 0.01 eV (0.9%), and more held layers by 0.04 eV (2.9%), where the percentages are of those energies' mean size.", "method": "Plane-wave PAW DFT. rev-vdW-DF2 made the structures and vibrations, from starts that learned potentials proposed, and r²SCAN+rVV10, optB88-vdW and RPBE are single points on those structures. optB88-vdW is close kin to rev-vdW-DF2, so their agreement shows little, and RPBE has no dispersion, so it binds large fragments too weakly. A star marks what is adsorbed. Each fragment is alone in its cell on a clean face, where a film that grows is crowded and rough. Energies are electronic, with no zero-point energy unless they say so. The slab is Al60Ni30, with its lowest 50 atoms held, in a cell of 1.21 nm² by 25 Å, with a dipole correction. Its k-mesh is 2×2 shifted for structures and 3×3 for energies, which are extrapolated from a Gaussian smearing of 0.2 eV. Each energy had a search for lower electronic states. rev-vdW-DF2's also tested for a magnet, and the other methods have spin only where it found one. Free molecules and solids were relaxed in rev-vdW-DF2 too, in cells and meshes of their own, and each method has one cutoff for them and the slab. Atoms count as bonded within 1.22 times the sum of their covalent radii plus 0.1 Å, and hollows of different stacking aren't told apart. Wavenumbers are with the slab held still, so by the reduced mass the stretch of a bond to one of its atoms is too low, by up to about half where that atom is much the lighter.", "search": "The learned potential PET-MAD relaxed 112 starts, which were made by docking it at random sites. It then tried 96 changes to the lowest. Another learned potential relaxed 144 more starts. DFT relaxed 5 of the proposed structures.", "known_errors": ["Against 9 binding energies of H, O and small molecules on Ru, Rh and Ir, derived from measurements, the mean absolute error was 0.33 eV (29% of the mean size) in rev-vdW-DF2, 0.49 (43%) in r²SCAN+rVV10, 0.33 (29%) in optB88-vdW and 0.29 (25%) in RPBE. In rev-vdW-DF2, all of them were too strong. RPBE's error is mostly that of NH₃ and two alkanes, which it binds too weakly or not at all. In rev-vdW-DF2, 7 differences between them of over 0.2 eV (0.61 on average) were 25% off, and 100% had the right sign. So rev-vdW-DF2 missed our pass mark (0.2 eV and 25%, with differences under 50% off and 85% right in sign). Trends between faces are barely tested. No measured case had a halogen, a precursor or a large ligand, or was on Mo or a compound.", "In all 26 whole reactions that were checked against tabulated enthalpies (of metal halides, carbonyls and RuO₄), all four methods put the way from the gaseous precursor to the film too far uphill, by a mean 1.6 to 1.9 eV a molecule (47% to 57% of the mean size). Their spread doesn't show this error, and how it's shared among the steps is unknown.", "A random 75 early fragments were searched again, about three times as hard and from another seed. In rev-vdW-DF2 that found a state over 0.1 eV lower (3% of a mean formation energy) in 6 of them, by at most 0.8 eV. The larger ones among them had had about 50 to 65 starts on PET-MAD, where later ones have 112."], "first_starts_that_became_something_else_on_PET-MAD": {"Al(N(CH3)2)F* + F*": 2}, "adsorption_energy_eV": {"reaction": "Al(N(CH3)2)F2(g) → Al(N(CH3)2)F2*", "rev-vdW-DF2": -2.9, "r²SCAN+rVV10": -3.14, "optB88-vdW": -3.01, "RPBE": -1.94, "range": "1.20 eV, 44% of their mean size (0.24 eV without RPBE)", "signs": "agree"}, "formation_energy_eV": {"reaction": "Al(solid) + 2 CH4(g) + NH3(g) + 2 HF(g) → Al(N(CH3)2)F2* + 3.5 H2(g)", "rev-vdW-DF2": -3.89, "r²SCAN+rVV10": -3.93, "optB88-vdW": -4.34, "RPBE": -2.34, "range": "2.00 eV, 55% of their mean size (0.45 eV without RPBE)", "signs": "agree"}, "desorption": {"about": "Whole, by detailed balance with an ideal gas, assuming that every collision sticks with no barrier, on 15 sites a nm². It may react sooner. The adsorbate's atoms vibrate harmonically on a rigid slab, with imaginary modes and those under 50 cm⁻¹ raised to that, which understates the entropy of what is loosely bound.", "°C": [200, 300, 400], "rev-vdW-DF2_zero_point_change_on_adsorbing_eV": 0.02, "free_energy_of_adsorption_at_10_Pa_eV": {"rev-vdW-DF2": [-1.47, -1.18, -0.9], "r²SCAN+rVV10": [-1.71, -1.42, -1.14], "optB88-vdW": [-1.58, -1.29, -1.0], "RPBE": [-0.51, -0.23, 0.06]}, "log10_rate_constant_per_s": {"rev-vdW-DF2": [-11.8, -6.6, -2.9], "r²SCAN+rVV10": [-14.3, -8.6, -4.7], "optB88-vdW": [-12.9, -7.5, -3.7], "RPBE": [-1.6, 1.9, 4.3], "range": [12.7, 10.5, 9.0], "range_without_RPBE": [2.5, 2.0, 1.8]}}, "in_rev-vdW-DF2": {"bonded": "Al to 3 Al; N to 1 Al; F to 1 Al", "bonds_to_the_slab_Å": {"Al1–Al(s)": [2.52, 3.12, 3.14], "N6–Al(s)": [2.02], "F11–Al(s)": [1.88]}, "own_bonds_Å": {"Al1–N6": 1.99, "C2–N6": 1.49, "N6–C7": 1.49, "Al1–F11": 1.86, "Al1–F12": 1.68}, "bader_charge_e": "not given, as its basins were doubtful", "work_function_eV": {"clean": 3.87, "with_it": 4.15}, "largest_move_of_a_slab_atom_Å": 0.4, "wavenumbers_cm-1": "78 86 89 129 148 171 193 202 221 241 261 270 337 376 431 480 496 772 871 1008 1074 1083 1141 1197 1382 1410 1418 1435 1437 1451 2895 2903 2957 2966 2979 2982", "poses_and_their_eV_above_it_on_the_structures_mesh": [["Al to 3 Al; N to 1 Al; F to 1 Al", 0.0], ["Al to 2 Al; N to 1 Al; F to 1 Al", 0.18], ["Al to 4 Al; N to 1 Al; F to 1 Al", 0.33], ["Al to 4 Al and 1 Ni; N to 1 Al; F to 1 Al (×2)", 0.47], ["Al to 4 Al and 1 Ni; N to 1 Al; F to 1 Al", 0.5]], "structure_Å": "Al1 0.00 0.00 2.33; C2 0.07 -2.79 3.02; H3 0.56 -3.78 2.99; H4 -0.93 -2.90 2.58; H5 -0.04 -2.48 4.07; N6 0.86 -1.79 2.26; C7 2.18 -1.65 2.94; H8 2.76 -2.59 2.85; H9 2.76 -0.83 2.48; H10 2.05 -1.41 4.01; F11 -1.82 -0.18 1.99; F12 0.02 0.42 3.96; Al(s) 1.06 -2.10 0.27; Al(s) -2.27 -0.14 0.17; Al(s) 0.62 0.93 0.07"}, "run_times": ["a search for a fragment's poses with the learned potential PET-MAD (102 atoms): 985 s on 16 vCPUs (Intel Xeon).", "relaxations with a learned potential, and not DFT (102 atoms): 20 s on one shared H100.", "rev-vdW-DF2 relaxation of a slab, 6 runs (90 to 102 atoms): 31 to 137 s each on 16 vCPUs (AMD EPYC, Intel Xeon).", "rev-vdW-DF2 single point on a slab, with a search for lower electronic states, 3 runs (90 to 102 atoms): 43 to 650 s each on 16 vCPUs (AMD EPYC, Intel Xeon).", "r²SCAN+rVV10 single point on a slab, with a search for lower electronic states, 2 runs (90 to 102 atoms): 135 to 201 s each on 16 vCPUs (AMD EPYC, Intel Xeon).", "optB88-vdW single point on a slab, with a search for lower electronic states, 2 runs (90 to 102 atoms): 32 to 61 s each on 16 vCPUs (AMD EPYC, Intel Xeon).", "RPBE single point on a slab, with a search for lower electronic states, 2 runs (90 to 102 atoms): 42 s each on 16 vCPUs (AMD EPYC).", "rev-vdW-DF2 force constants of an adsorbate by finite differences in the DFT code, 2 runs (102 atoms): 614 to 1,078 s each on 16 vCPUs (AMD EPYC, Intel Xeon)."]}